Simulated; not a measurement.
{"formula": "Zn3Mn2Ta6O20", "space_group": "P1", "property": "band gap", "method": {"name": "HSE06, without phonons or spin–orbit coupling, but for the values that name the coupling", "program": "dft", "known_error": "In our tests on 44 magnetic insulators of 3d metals, HSE06 missed the measured gap, mostly an edge of absorption, by 0.7 eV on average, and was usually too wide."}, "notes": ["Whether the gap is direct is left open, since the calculated cell is nearly 2 copies of a smaller one, whose bands it folds together.", "Excitations within a partly filled d shell can absorb light far below this gap.", "That is with the moments along c, and is only an estimate, since a magnet's band edges may be other states in the two methods.", "The remaining notes are on the crystal's structure and ground state.", "r²SCAN+U can choose the wrong magnetic order, or give one to a crystal that really has none."], "values": {"band_gap_eV": 3.02, "gap_type": null, "least_direct_gap_eV": null, "band_gap_with_spin_orbit_eV": 3.01, "sizes_of_the_largest_moments_within_atomic_spheres_μB": {"Mn": 4.19}}, "structure": {"cell": {"a": 7.141, "b": 7.206, "c": 7.654, "alpha": 75.65, "beta": 76.04, "gamma": 85.97}, "sites": [["Zn", "1a", 0, 0, 0], ["Zn", "1a", 0.2492, 0.7623, 0.7528], ["Zn", "1a", 0.7118, 0.2996, 0.7733], ["Mn", "1a", 0.1231, 0.6484, 0.246], ["Mn", "1a", 0.5971, 0.1736, 0.2454], ["Ta", "1a", 0.0724, 0.131, 0.3859], ["Ta", "1a", 0.2538, 0.3216, 0.6322], ["Ta", "1a", 0.4363, 0.9669, 0.0034], ["Ta", "1a", 0.5779, 0.6194, 0.3914], ["Ta", "1a", 0.7721, 0.8178, 0.6222], ["Ta", "1a", 0.9139, 0.4864, 0.0053], ["O", "1a", 0.0457, 0.8799, 0.5973], ["O", "1a", 0.0541, 0.371, 0.2066], ["O", "1a", 0.1551, 0.482, 0.8056], ["O", "1a", 0.1653, 0.9814, 0.1994], ["O", "1a", 0.2568, 0.0838, 0.8165], ["O", "1a", 0.3007, 0.5655, 0.426], ["O", "1a", 0.3247, 0.1761, 0.4256], ["O", "1a", 0.3334, 0.7333, 0.9899], ["O", "1a", 0.485, 0.2229, 1.0012], ["O", "1a", 0.5109, 0.7732, 0.5891], ["O", "1a", 0.5372, 0.3761, 0.5964], ["O", "1a", 0.5547, 0.8615, 0.2101], ["O", "1a", 0.6627, 0.9674, 0.802], ["O", "1a", 0.675, 0.4723, 0.2071], ["O", "1a", 0.7759, 0.5745, 0.8033], ["O", "1a", 0.8012, 0.0619, 0.4176], ["O", "1a", 0.8352, 0.6708, 0.4194], ["O", "1a", 0.8537, 0.2237, 1.0002], ["O", "1a", 0.9602, 0.74, 0.013], ["O", "1a", 0.9974, 0.2764, 0.5966]], "relaxed_in": "r²SCAN+U (U = 1.7 eV on Mn)", "starting_structure": "a calculated one from the Materials Project"}, "ground_state": {"method": "r²SCAN+U", "program": "dft", "energy_above_hull_meV_per_atom": 52, "band_gap_eV": 2.1, "band_gap_with_spin_orbit_eV": 2.09, "magnetic_order": "ferrimagnetic"}, "notes_on_the_results": {"notes": ["The gap with spin–orbit coupling is HSE06's, less the 0.01 eV that the coupling takes from the gap in r²SCAN+U on this structure.", "The remaining notes are on the crystal's structure and ground state.", "Its opposed Mn moments are equal, as in an antiferromagnet, and it counts as ferrimagnetic only because no symmetry relates their sites."]}, "run_times": {"this_property": ["HSE06 single point with band energies (31 atoms, 18 k-points, bands at 7 k-points, spin-polarised): 2.9 min on 16 vCPUs (AMD EPYC)."]}}